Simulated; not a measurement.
{"formula": "BaDy2O4", "space_group": "Pnma", "property": "orbital make-up of the electronic states", "method": {"name": "r²SCAN, with Löwdin's projections of the states", "program": "our DFT code", "known_error": "In our tests on 61 crystals, our DFT code and VASP agreed within 0.05 eV on a centre and 1 point on a share nine times in ten, but another choice of orbitals often changes a share by 10 to 60% of itself, and typically moves a centre by 0.1 eV, or by 0.3 for an early metal's d and 0.7 for a metal's p."}, "notes": ["Our DFT code projects the states on free atoms' orbitals, made orthogonal by Löwdin's method, and our own script averages over energy, so counts and shares are approximate.", "A shell's centre is the mean energy of the middle 80% of its filled states, over all its element's atoms, and its marks are the means around their 10% and 90% points. Its count includes its share of the bonds, so a formally empty shell has one too.", "What a shell has below the lowest energy that is counted, as in the 2s bands of N, O and F, is left out, so its count can be short.", "Energies are from the valence-band top, and states are counted down to −12 eV, or −17 for Ba 5p. A shell may have gaps between its marks, so its centre is a mean and needn't be a level. Weight in a distant band can pull a mark far out, and the centre too.", "The shares of the highest filled and the lowest empty state are means over any states that are degenerate with them. Those within 0.3 eV can differ, since a flatter band nearby can outweigh that state.", "The rest of the states lies in shells that aren't named, such as most elements' outer s, or in no orbital, as between the atoms. Most metals' empty p shells aren't projected on, so their neighbours' counts and shares take in part of that weight.", "The empty d shell of Ba is projected on for the shares, and not for the counts.", "The d shells of Ba and Dy are wide enough to take in part of the neighbours' states, so their weight in the filled states can be too high.", "These states are calculated without spin–orbit coupling, which would split Ba 5p.", "The remaining notes are on the crystal's structure and ground state.", "Dy is calculated as trivalent, with its 4f electrons held in the core, so their moment and levels are left out. Its PAW file is pslibrary's, regenerated with an added f projector that was set by agreement with VASP.", "The gap in r²SCAN is usually too narrow, but the 4f levels that are left out, above all Pr's and Tb's, can really lie inside a wide gap, and make the real one narrower still."], "caution": "The crystal's structure or ground state is in some doubt; see the notes after the results.", "values": {"filled_shells": {"Ba 5p": {"electrons_per_atom": 5.9, "centre_eV": -10.66, "lower_mark_eV": -11.2, "upper_mark_eV": -9.3}, "Dy 5d": {"electrons_per_atom": 1.3, "centre_eV": -1.92, "lower_mark_eV": -3.1, "upper_mark_eV": -0.9}, "O 2p": {"electrons_per_atom": 5.0, "centre_eV": -1.31, "lower_mark_eV": -2.4, "upper_mark_eV": -0.4}}, "shares_within_0.3_eV_of_the_valence_band_top_percent": {"O 2p": 94, "Dy 5d": 2, "Ba 5d": 1, "the rest": 3}, "shares_within_0.3_eV_of_the_conduction_band_bottom_percent": {"Ba 5d": 56, "Dy 5d": 33, "O 2p": 6, "the rest": 4}, "shares_of_the_highest_filled_state_percent": {"O 2p": 96, "Dy 5d": 1, "the rest": 3}, "shares_of_the_lowest_empty_state_percent": {"Ba 5d": 57, "Dy 5d": 33, "O 2p": 5, "the rest": 5}}, "structure": {"cell": {"a": 10.405, "b": 3.453, "c": 12.108}, "sites": [["Ba", "4c", 0.2471, 0.25, 0.149], ["Dy", "4c", 0.0742, 0.25, 0.389], ["Dy", "4c", 0.0777, 0.25, 0.8908], ["O", "4c", 0.0704, 0.25, 0.5744], ["O", "4c", 0.2902, 0.25, 0.8408], ["O", "4c", 0.3841, 0.25, 0.5181], ["O", "4c", 0.4817, 0.25, 0.2828]], "relaxed_in": "r²SCAN", "starting_structure": "a calculated one from the Materials Project"}, "ground_state": {"method": "r²SCAN", "program": "our DFT code", "energy_above_hull_meV_per_atom": 0, "magnetic_order_without_4f_moments": "none"}, "notes_on_the_results": {"notes": ["The highest energy at which Ba 5p holds most of the states is −9.88 eV, and the next band begins 6.85 eV above that.", "The remaining notes are on the crystal's structure and ground state.", "Learned potentials relaxed some other structures of this formula and put them higher, and DFT didn't calculate them, so one may still be lower."]}, "run_times": {"this_property": ["Our DFT code, r²SCAN single point with density of states, 2 runs (28 atoms, 63 k-points, 480-point k-mesh for the density of states): 57 to 65 s each on 16 vCPUs (AMD EPYC).", "Of these, the runs added for the analysis of the shells (methods run: r²SCAN) used 17 vCPU-minutes.", "Of these, the runs added for the analysis of the band edges (methods run: r²SCAN) used 15 vCPU-minutes.", "A calculation may also rest on runs that weren't added for it."]}}